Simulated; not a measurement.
{"title": "Co-reactant's ligand exchange, on hydroxylated monoclinic HfO₂(-111), with 2.3 terminal OH and 2.3 bridging OH per nm²: first MoCl₅ binds at O–H and loses Cl as HCl; and in this step H₂O replaces the grafted group's Cl with OH, releasing HCl", "sort": "co-reactant's ligand exchange", "process": "Steps of this sort occur in a co-reactant's half-cycle of atomic layer deposition. These molecules and this surface are one of many combinations that were calculated for comparison, and need not be a working process.", "equation": "O–MoCl₄* + H₂O → O–MoCl₃(OH)* + HCl", "notation": "A star marks what is bound to the surface. The atoms before a grafted atom count the surface's hydrogens that its ligands have taken, and it may be bonded to more.", "surface": "hydroxylated monoclinic HfO₂(-111), with 2.3 terminal OH and 2.3 bridging OH per nm², carrying the product of O–H* + MoCl₅ → O–MoCl₄* + HCl. Its Mo atom is bonded to two O of the face's own", "molecules": ["MoCl₅, molybdenum pentachloride", "H₂O, water", "HCl, hydrogen chloride"], "series": [{"series": "on several surfaces: first MoCl₅ binds at X–H and loses Cl as HCl; and in this step H₂O replaces the grafted group's Cl with OH, releasing HCl", "what_changes": "the surface", "here": "hydroxylated monoclinic HfO₂(-111), with 2.3 terminal OH and 2.3 bridging OH per nm²"}, {"series": "on hydroxylated monoclinic HfO₂(-111), with 2.3 terminal OH and 2.3 bridging OH per nm²: first MCl₅ binds at O–H and loses Cl as HCl; and in this step H₂O replaces the grafted group's Cl with OH, releasing HCl", "what_changes": "the central atom M", "here": "Mo"}, {"series": "on hydroxylated monoclinic HfO₂(-111), with 2.3 terminal OH and 2.3 bridging OH per nm²: first a precursor of Mo binds at O–H and loses Cl as HCl; and in this step H₂O replaces the grafted group's Cl with OH, releasing HCl", "what_changes": "the rest of the precursor", "here": "MoCl₅"}], "method": {"slab": "The slab was cut from the bulk crystal, with 3 trilayers, of which the lowest is held. Water was split on it, at places that were sought with the learned potential PET-MAD and ranked in r²SCAN+rVV10. Its back has the same ending, which is held too. The cell has r²SCAN+rVV10's own lattice constants. A terminal OH can lean over to bridge two Hf at almost no change of energy, so an adsorbate can move it. On the like face of ZrO₂ every OH is bridging. For this record DFT relaxed all but the 45 held atoms of the slab's 130 (Hf₃₆MoH₁₁O₇₈Cl₄), in a periodic cell of 11.87 by 12.09 Å at 114° (1.31 nm²) that is 27.5 Å high.", "dft": "Plane-wave PAW DFT in our DFT code, with a cutoff of 540 eV (around which the plane waves fade out), the Γ point alone, Gaussian smearing of 0.01 eV and a dipole correction. Each gas is one molecule in a box, at the same cutoff. Structures were converged on r²SCAN+rVV10's own forces, to 0.03 eV/Å unless a doubt says otherwise, by our optimiser, in which a learned potential only chooses the next point. Each energy is then a single point with a search for lower electronic states, magnetic ones included. The values in HSE06-D3(BJ), rev-vdW-DF2, RPBE and ωB97M-V are such single points on r²SCAN+rVV10's structures, and not those methods' own minima or saddles. RPBE has no dispersion term, so can put a state that dispersion binds, as it does a large adsorbed molecule, far too high.", "search": "Paths were searched with the potential PET-MAD (PET-MAD-S 1.6, learned from r²SCAN without spin), with D3(BJ) added. From 9 choices of reacting atoms it relaxed 204 poses with the bonds half made, tried to climb from 32 of them to saddles, and drove the bonds from 20 other starts, and found 24 paths, repeats included. The choices were of these sorts: at the grafted Mo, with the molecule's hydrogen going straight to the Cl; at the grafted Mo, with the molecule's proton passed on by an OH bonded to two Hf. A second learned potential made 169 further searches for saddles and relaxed 200 poses of the adsorbed gas. 8 of the lowest paths were then tried in DFT. The record gives one that runs downhill from the gas if there is one, and otherwise the lowest, preferring those without side reactions. Each saddle has a negative curvature in DFT, and was followed down on both sides. A lower path, or another reaction altogether, may exist. Any barrier between the gas and the path's start wasn't searched for in DFT.", "zero_point_terms": "They are harmonic, from the vibrations of 10 atoms at and around the reacting bonds, with all the others held. Each is for r²SCAN+rVV10's own states, and needn't suit a method whose value is between others."}, "known_errors": ["This sort of step missed our check against measurements. Against 4 measured apparent activation energies, of silanes with silica's OH and of water with Al–CH₃, with zero-point terms added, r²SCAN+rVV10 was off by 0.27 eV on average (31% of their mean size), and too low in 2. On the same structures the error was 0.26 eV (30%) in HSE06-D3(BJ), 0.28 eV (33%) in rev-vdW-DF2, 0.48 eV (56%) in RPBE. Of 5 differences over 0.3 eV between those cases, r²SCAN+rVV10 had the right sign in 3, and was off by 0.45 eV (55%) on average. One reference was measured in supercritical CO₂, and one is our slope through two measured rates. No barrier of a metal precursor, or on a nitride, was checked. As a rough test of energies, one molecule's ligand exchanges in r²SCAN+rVV10 released this share of a whole cycle's measured heat, which includes the film's condensation: 72% for Al₂O₃.", "In 97 random steps of this kind, searched with one potential, a second search with twice the tries found a path more than 0.1 eV lower, or one with no barrier, in 16, where barriers averaged 0.9 eV. Three slower ones hadn't ended, and neither search can find a mechanism that wasn't among its routes.", "On our structures, mostly of non-metals, VASP's single points repeated 133 of r²SCAN+rVV10's barriers to 0.008 eV on average (1% of their mean size), and 159 reaction energies to 0.012 eV (1%). A finer k-mesh moved such values by under 0.01 eV on average (under 1%), and by 0.17 eV at most.", "Energies are electronic ones, extrapolated to no smearing, with no zero-point, thermal or entropy terms and no spin–orbit coupling. They hold for this slab and coverage, and the slab's size wasn't varied for this case."], "doubts": ["Some of these results are doubtful; see the notes after them."], "reacting_bonds": {"site_and_mechanism": "at the grafted Mo, with the molecule's hydrogen going straight to the Cl", "bonds_to_form": ["H132–Cl130", "Mo126–O131"], "bonds_to_break": ["O131–H132"], "bonds_free_to_break_or_stay": ["Mo126–Cl130"]}, "outcome": "One saddle was found on the path.", "values": [{"quantity": "barrier"}, {"quantity": "saddle's energy from the gas"}, {"quantity": "reverse barrier"}, {"quantity": "adsorption energy", "definition": "The energy of the adsorbed complex less that of the reactants apart. It's negative where the gas binds. The value includes a change of the surface's own, in which Hf106–O122 parted. Only places near the reacting sites were searched.", "eV": {"r²SCAN+rVV10": -1.43, "HSE06-D3(BJ)": -1.39, "rev-vdW-DF2": -1.27, "RPBE": -0.83, "ωB97M-V": -1.32}, "agreement": "The slab's 4 methods with dispersion agree on the sign, and span 0.16 eV, or 11% of r²SCAN+rVV10's value. RPBE, without dispersion, has the same sign as r²SCAN+rVV10.", "zero_point_term_to_add_eV": {"r²SCAN+rVV10": 0.1}}, {"quantity": "reaction energy", "definition": "The energy of the products apart less that of the reactants apart. It's negative where the step releases energy. The surface after was relaxed from this path's end, and may not be in its lowest form.", "eV": {"r²SCAN+rVV10": 0.41, "HSE06-D3(BJ)": 0.5, "rev-vdW-DF2": 0.41, "RPBE": 0.4, "ωB97M-V": 0.41}, "agreement": "The slab's 4 methods with dispersion agree on the sign, and span 0.09 eV, or 22% of r²SCAN+rVV10's value. RPBE, without dispersion, has the same sign as r²SCAN+rVV10.", "zero_point_term_to_add_eV": {"r²SCAN+rVV10": -0.07}}, {"quantity": "reaction energy to the lowest product found", "definition": "The same equation's energy, to the lowest product of a separate search over sites and conformers, which a learned potential proposed and DFT relaxed. No path to that product was calculated. This case's series take this value. Its route or site, before it relaxed: at the grafted Mo, with the molecule's hydrogen going straight to the Cl. In it Hf107 is bonded to O96, O83, O131, O114, O116, O85 and O109; Mo126 is bonded to O121, O109, O131, Cl130, Cl127 and Cl129; O131 is bonded to H133, Hf107 and Mo126.", "eV": {"r²SCAN+rVV10": -0.14, "HSE06-D3(BJ)": 0.0, "rev-vdW-DF2": -0.1, "RPBE": -0.08, "ωB97M-V": -0.13}, "agreement": "RPBE, without dispersion, has the same sign as r²SCAN+rVV10."}, {"quantity": "reaction energy before anything leaves", "definition": "The energy of the path's end less that of the reactants apart.", "eV": {"r²SCAN+rVV10": 0.11, "HSE06-D3(BJ)": 0.17, "rev-vdW-DF2": 0.14, "RPBE": 0.31, "ωB97M-V": 0.13}, "agreement": "The slab's 4 methods with dispersion agree on the sign, and span 0.06 eV, or 55% of r²SCAN+rVV10's value. RPBE, without dispersion, has the same sign as r²SCAN+rVV10.", "zero_point_term_to_add_eV": {"r²SCAN+rVV10": -0.02}}, {"quantity": "desorption energy of what leaves", "definition": "The energy of the products apart less that of the path's end. It includes the surface's relaxation afterwards, and no barrier to it was searched for.", "eV": {"r²SCAN+rVV10": 0.31, "HSE06-D3(BJ)": 0.33, "rev-vdW-DF2": 0.27, "RPBE": 0.08, "ωB97M-V": 0.28}, "agreement": "The slab's 4 methods with dispersion agree on the sign, and span 0.06 eV, or 19% of r²SCAN+rVV10's value. RPBE, without dispersion, has the same sign as r²SCAN+rVV10.", "zero_point_term_to_add_eV": {"r²SCAN+rVV10": -0.05}}], "states": {"about": "All of these are r²SCAN+rVV10's, unless a key names another method. An atom's number is its place in the cell, and a bonded neighbour is any atom within about 1.3 times the sum of the covalent radii, which at a saddle can be a mere contact. Energies count from the surface before the step, with any arriving gas far away. An imaginary wavenumber is from DFT's curvature along a direction that the optimiser's model gave, so its size is a lower limit. Stiff vibrations are the harmonic ones above 1300 cm⁻¹, of the atoms around the reacting bonds alone. Atoms' moments are Hirshfeld's. A slab's gap and edges are those of the whole thin slab at its k-points, surface states and underside included, so they aren't the material's own. Where a molecule has no bound empty level, its LUMO is a state of its box. The dipole is the whole cell's, and is positive where its positive end is on top.", "in_order": [{"state": "the surface before the step", "is": "a minimum", "lengths_Å": {"Mo126–Cl130": 2.3}, "bonded_neighbours_Å": {"Mo126": "O121 1.68, O109 2.06, Cl130 2.30, Cl127 2.37, Cl129 2.48, Cl128 2.63", "Cl130": "Mo126 2.30"}, "bader_charges_e": {"Mo126": 2.29, "Cl130": -0.51}, "moments_muB": {"cell": 1.0, "Mo126": 0.8, "Cl130": 0.12}, "gap_eV": {"r²SCAN+rVV10": 1.64, "HSE06-D3(BJ)": 2.95}, "band_edges_from_the_vacuum_eV": {"r²SCAN+rVV10": {"highest_filled": -6.36, "lowest_empty": -4.71}, "HSE06-D3(BJ)": {"highest_filled": -7.23, "lowest_empty": -4.28}}, "dipole_e_Å": -0.37}, {"state": "the arriving gas", "is": "a molecule of H₂O", "lengths_Å": {"O131–H132": 0.96}, "stiff_vibrations_per_cm": [1642, 3811, 3913], "bonded_neighbours_Å": {"O131": "H132 0.96, H133 0.96", "H132": "O131 0.96"}, "bader_charges_e": {"O131": -1.13, "H132": 0.57}, "homo_lumo_gap_eV": {"r²SCAN+rVV10": 7.22, "HSE06-D3(BJ)": 7.97}}, {"state": "the adsorbed complex", "is": "a minimum off the path, the lowest that was found with the gas whole, which may lie at another site", "energy_eV": -1.43, "lengths_Å": {"O131–H132": 0.97, "O131–Hf106": 2.24, "H133–O122": 1.52}, "stiff_vibrations_per_cm": [1665, 2491, 3784], "bonded_neighbours_Å": {"Hf106": "O84 2.04, O94 2.12, O86 2.15, O117 2.16, O111 2.19, O112 2.20, O131 2.24", "O122": "H124 0.96, Hf98 2.06", "O131": "H132 0.97, H133 1.03, Hf106 2.24", "H132": "O131 0.97", "H133": "O131 1.03"}, "bader_charges_e": {"Hf106": 2.76, "O122": -1.25, "O131": -1.25, "H132": 0.6, "H133": 0.66, "sum over the atoms from the gas": 0.02}, "moments_muB": {"cell": 1.0, "Mo126": 0.8, "Cl130": 0.12}, "gap_eV": {"r²SCAN+rVV10": 1.62, "HSE06-D3(BJ)": 2.93}, "dipole_e_Å": -0.29, "other_bonds_since_the_reactants": "Hf106–O131 formed, and Hf106–O122 parted"}, {"state": "the path's start", "is": "a minimum", "energy_eV": 0.27, "lengths_Å": {"H132–Cl130": 2.14, "Mo126–O131": 2.3, "O131–H132": 0.98, "Mo126–Cl130": 2.46}, "other_bonds_since_the_reactants": "Hf97–O121 formed, and Hf97–Cl129 parted"}, {"state": "the saddle", "is": "a saddle", "energy_eV": 0.58, "lengths_Å": {"H132–Cl130": 1.85, "Mo126–O131": 2.12, "O131–H132": 1.04, "Mo126–Cl130": 3.18}, "angles_deg": {"O131–H132–Cl130": 153, "Mo126–Cl130–H132": 51, "H132–O131–Mo126": 96, "Cl130–Mo126–O131": 60}, "imaginary_wavenumber_per_cm": 102, "stiff_vibrations_per_cm": [1528, 2439, 3730], "bonded_neighbours_Å": {"Mo126": "O121 1.70, O109 2.07, O131 2.12, Cl127 2.38, Cl129 2.43, Cl128 2.50", "Cl130": "none", "O131": "H133 0.97, H132 1.04, Mo126 2.12", "H132": "O131 1.04"}, "bader_charges_e": {"Mo126": 2.33, "Cl130": -0.72, "O131": -1.19, "H132": 0.62}, "moments_muB": {"cell": 1.0, "Mo126": 0.81}, "gap_eV": {"r²SCAN+rVV10": 1.39, "HSE06-D3(BJ)": 2.54}, "dipole_e_Å": -0.25, "other_bonds_since_the_reactants": "Hf97–O121 formed, and Hf97–Cl129 parted"}, {"state": "the path's end", "is": "a minimum", "energy_eV": 0.11, "lengths_Å": {"H132–Cl130": 1.31, "Mo126–O131": 1.93, "O131–H132": 1.79, "Mo126–Cl130": 4.02}, "stiff_vibrations_per_cm": [2553, 3786], "bonded_neighbours_Å": {"Mo126": "O121 1.68, O131 1.93, O109 2.07, Cl127 2.37, Cl129 2.47, Cl128 2.63", "Cl130": "H132 1.31", "O131": "H133 0.96, Mo126 1.93", "H132": "Cl130 1.31"}, "bader_charges_e": {"Mo126": 2.38, "Cl130": -0.41, "O131": -1.12, "H132": 0.38}, "moments_muB": {"cell": 1.0, "Mo126": 0.83}, "gap_eV": {"r²SCAN+rVV10": 1.74, "HSE06-D3(BJ)": 3.11}, "dipole_e_Å": -0.34}, {"state": "the surface after the step", "is": "a minimum", "lengths_Å": {"Mo126–O131": 1.9}, "stiff_vibrations_per_cm": [3786], "bonded_neighbours_Å": {"Mo126": "O121 1.69, O131 1.90, O109 2.08, Cl127 2.38, Cl129 2.47, Cl128 2.65", "O131": "H133 0.96, Mo126 1.90"}, "bader_charges_e": {"Mo126": 2.38, "O131": -1.09}, "moments_muB": {"cell": 1.0, "Mo126": 0.82}, "gap_eV": {"r²SCAN+rVV10": 1.6, "HSE06-D3(BJ)": 2.98}, "band_edges_from_the_vacuum_eV": {"r²SCAN+rVV10": {"highest_filled": -5.82, "lowest_empty": -4.22}, "HSE06-D3(BJ)": {"highest_filled": -6.77, "lowest_empty": -3.79}}, "dipole_e_Å": -0.09}, {"state": "the leaving gas", "is": "a molecule of HCl", "lengths_Å": {"H132–Cl130": 1.28}, "stiff_vibrations_per_cm": [2970], "bonded_neighbours_Å": {"Cl130": "H132 1.28", "H132": "Cl130 1.28"}, "bader_charges_e": {"Cl130": -0.29, "H132": 0.29}, "homo_lumo_gap_eV": {"r²SCAN+rVV10": 7.77, "HSE06-D3(BJ)": 8.29}}]}, "structures": {"about": "Positions in Å of the reacting groups and the atoms that hold them, with the vacuum along +z. The slab is periodic in its plane, so two bonded atoms may be printed a cell apart. The minima and saddles are r²SCAN+rVV10's.", "the path's start": "O109 -1.69 9.13 15.68; O121 -3.69 8.29 16.66; Mo126 -2.45 8.89 17.72; Cl127 -0.67 7.26 17.63; Cl128 -0.83 10.84 17.82; Cl129 -3.92 10.68 18.32; Cl130 -3.62 7.35 19.25; O131 -1.68 9.20 19.86; H132 -2.30 8.62 20.35; H133 -1.87 10.11 20.13", "the saddle": "O109 -1.70 9.13 15.66; O121 -3.72 8.26 16.64; Mo126 -2.44 8.87 17.58; Cl127 -0.72 7.23 17.61; Cl128 -0.82 10.75 17.92; Cl129 -3.94 10.72 18.06; Cl130 -3.86 6.41 18.99; O131 -2.41 8.71 19.69; H132 -2.94 7.82 19.74; H133 -2.94 9.41 20.09", "the path's end": "O109 -1.69 8.95 15.67; O121 -3.36 7.55 17.44; Mo126 -2.14 8.67 17.67; Cl127 -0.30 7.17 17.62; Cl128 -0.78 10.91 17.84; Cl129 -3.86 10.40 17.28; Cl130 -2.86 6.03 20.61; O131 -1.99 8.80 19.58; H132 -2.46 7.23 20.31; H133 -2.23 9.62 20.02"}, "notes_on_the_results": {"doubts": ["The path's start lies 1.70 eV above the adsorbed complex. No path up to it was converged, so a higher saddle may lie there. Or a much easier way may start from that complex.", "In the adsorbed complex, from which the barrier counts, the gas is bonded to Hf106 and not to the reacting site. It binds there by 1.43 eV in r²SCAN+rVV10, so much of that value may be its release, and not the reaction's own barrier."]}, "run_times": ["search for the lowest product with the learned potential PET-MAD and D3(BJ), 2 runs (132 to 133 atoms): 456 to 619 s each on 16 vCPUs (AMD EPYC, Intel Xeon).", "first guesses at the step's saddles with the learned potential PET-MAD and D3(BJ), 2 runs (132 to 133 atoms): 616 to 699 s each on 16 vCPUs (AMD EPYC).", "relaxations with a learned potential, and not DFT, 3 runs (130 to 133 atoms): 29 to 53 s each on one shared H100.", "checks of the proposed structures with the learned potential PET-MAD and D3(BJ), 3 runs (132 to 133 atoms): 42 to 837 s each on 8 vCPUs (AMD EPYC, Intel Xeon).", "r²SCAN+rVV10 relaxation in our DFT code, with the learned potential PET-MAD choosing the steps, 14 runs (126 to 133 atoms): 44 to 692 s each on 16 vCPUs (AMD EPYC, Intel Xeon).", "r²SCAN+rVV10 single point in our DFT code, with a search for lower electronic states, 17 runs (126 to 133 atoms): 99 to 396 s each on 16 vCPUs (AMD EPYC, Intel Xeon).", "r²SCAN+rVV10 relaxation of a molecule in our DFT code, with the learned potential PET-MAD choosing the steps, 3 runs (2 to 6 atoms): 12 to 64 s each on 8 vCPUs (AMD EPYC).", "r²SCAN+rVV10 single point of a molecule in our DFT code, with a search for lower electronic states, 3 runs (2 to 6 atoms): 15 to 55 s each on 8 vCPUs (AMD EPYC).", "search for the step's paths with the learned potential PET-MAD and D3(BJ) (133 atoms): 8,029 s on 16 vCPUs (AMD EPYC).", "searches for saddles and their ends with a learned potential, and not DFT, 3 runs (133 atoms): 43 to 914 s each on one shared H100.", "turning groups about their bonds, with no energies: 2 s on 4 vCPUs (Intel Xeon).", "r²SCAN+rVV10 search for saddles and their ends in our DFT code, with the learned potential PET-MAD choosing the steps (133 atoms): 4,371 s on 16 vCPUs (AMD EPYC).", "rev-vdW-DF2 single point in our DFT code, with a search for lower electronic states, 2 runs (130 to 131 atoms): 347 to 386 s each on 16 vCPUs (AMD EPYC, Intel Xeon).", "RPBE single point in our DFT code, with a search for lower electronic states, 2 runs (130 to 131 atoms): 120 to 257 s each on 16 vCPUs (Intel Xeon).", "HSE06-D3(BJ) single point in our DFT code, with a search for lower electronic states, 2 runs (130 to 131 atoms): 524 to 1,895 s each on 16 vCPUs (AMD EPYC, Intel Xeon).", "ωB97M-V single point in our DFT code, with a search for lower electronic states, 2 runs (130 to 131 atoms): 1,857 to 5,931 s each on 16 vCPUs (AMD EPYC, Intel Xeon).", "rev-vdW-DF2 single point of a molecule in our DFT code, with a search for lower electronic states, 2 runs (2 to 3 atoms): 11 to 41 s each on 8 vCPUs (AMD EPYC, Intel Xeon).", "RPBE single point of a molecule in our DFT code, with a search for lower electronic states, 2 runs (2 to 3 atoms): 6 to 21 s each on 8 vCPUs (AMD EPYC, Intel Xeon).", "HSE06-D3(BJ) single point of a molecule in our DFT code, with a search for lower electronic states, 2 runs (2 to 3 atoms): 12 to 24 s each on 8 vCPUs (AMD EPYC, Intel Xeon).", "ωB97M-V single point of a molecule in our DFT code, with a search for lower electronic states, 2 runs (2 to 3 atoms): 34 to 100 s each on 8 vCPUs (AMD EPYC, Intel Xeon).", "rev-vdW-DF2 single points on 4 structures in our DFT code, with a search for lower electronic states (133 atoms): 1,288 s on 16 vCPUs (Intel Xeon).", "RPBE single points on 4 structures in our DFT code, with a search for lower electronic states (133 atoms): 1,309 s on 16 vCPUs (Intel Xeon).", "HSE06-D3(BJ) single points on 4 structures in our DFT code, with a search for lower electronic states (133 atoms): 5,031 s on 16 vCPUs (Intel Xeon).", "ωB97M-V single points on 4 structures in our DFT code, with a search for lower electronic states (133 atoms): 7,776 s on 16 vCPUs (AMD EPYC).", "r²SCAN+rVV10 force constants by finite differences in our DFT code, 5 runs (130 to 133 atoms): 1,146 to 3,823 s each on 16 vCPUs (AMD EPYC, Intel Xeon).", "r²SCAN+rVV10 force constants by finite differences in our DFT code, 2 runs (2 to 3 atoms): 35 to 83 s each on 8 vCPUs (AMD EPYC, Intel Xeon)."]}